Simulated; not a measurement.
{"formula": "In2BP3O12", "space_group": "P6_3/m", "property": "relaxed structure and ground state", "method": {"name": "LDA", "program": "dft", "in_general": "The crystal is relaxed with density functional theory in a plane-wave PAW code, using LDA, the local density approximation, with spin. DFT starts from a learned potential's guess (PET-MAD or PET-OMat) where that lies near the starting structure, and from the starting structure too where the guess goes far. A few collinear magnetic orders are tried wherever a moment survives, and the relaxation keeps the starting symmetry unless such an order lowers it. All this is at 0 K, for perfectly ordered crystals, without zero-point energy, spin–orbit coupling, a Hubbard U or long-range dispersion forces.", "caveats": ["Its PAW files were made for PBE, and in tests two programs' LDA formation energies typically differed by 0.01 eV per atom, and by 0.02 in oxides."]}, "values": {"volume_Å3_per_atom": 12.25, "density_g_per_cm3": 3.95, "formation_energy_eV_per_atom": -2.414, "band_gap_eV": 4.28, "least_direct_gap_eV": 4.28, "magnetic_order": "none"}, "structure": {"cell": {"a": 8.132, "c": 7.702}, "sites": [["In", "4f", "1/3", "2/3", 0.0447], ["B", "2a", 0, 0, 0.25], ["P", "6h", 0.3501, 0.0415, 0.25], ["O", "6h", 0.064, 0.1892, 0.25], ["O", "6h", 0.124, 0.5156, 0.25], ["O", "12i", 0.1547, 0.737, 0.5845]], "relaxed_in": "LDA", "starting_structure": "a measured one from the Crystallography Open Database", "before_relaxation": {"space_group": "P6_3/m", "cell": {"a": 8.17, "c": 7.737}, "sites": [["In", "4f", "1/3", "2/3", 0.0442], ["B", "2a", 0, 0, 0.25], ["P", "6h", 0.3506, 0.0417, 0.25], ["O", "6h", 0.0611, 0.188, 0.25], ["O", "6h", 0.1251, 0.5137, 0.25], ["O", "12i", 0.1539, 0.7338, 0.5866]]}}, "measured": ["Measured at an unlisted temperature: a = 8.170 Å and c = 7.737 Å (Zhang et al., Journal of Solid State Chemistry, 2010; COD 1563587). The relaxed volume is 1.4% smaller. In the measured cell, the relaxed fractional coordinates put every atom within 0.03 Å of its measured place."], "notes_on_the_results": {"notes": ["Relaxed In₂BP₃O₁₂: space group P6_3/m, 36 atoms in the primitive cell, 12.25 Å³ per atom, 3.95 g/cm³", "Neighbours: In has 6 O (3 at 2.06 and 3 at 2.19 Å) [InO₆ octahedron, angles 74 to 99°]. B has 3 O at 1.36 Å. P has 4 O (2 at 1.51, 1 at 1.54 and 1 at 1.58 Å). O1 has 1 B at 1.36 Å and 1 P at 1.58 Å (B–O–P 133°). O2 has 1 P at 1.54 Å and 2 In at 2.19 Å. O3 has 1 P at 1.51 Å and 1 In at 2.06 Å (P–O–In 140°). The shortest In–In distance is 3.16 Å.", "Formation energy: −2.414 eV per atom, from tetragonal In (space group I4/mmm), α-rhombohedral B (space group R-3m), black P (space group Cmce; measured enthalpies usually start from red P or else from white P, which lies higher) and O₂ molecules.", "Magnetism: no moments survive from a start with parallel spins.", "Band gap (LDA): 4.28 eV, direct, at Γ."]}, "run_times": {"this_calculation": ["The learned potential PET-MAD, first guess at the structure, which DFT may not use (36 atoms): 11 s on 4 vCPUs (AMD EPYC).", "LDA single point, 2 runs (36 atoms): 10 s (5×5×5 k-mesh) and 11 s (3×3×3 k-mesh, spin-polarised) on 4 vCPUs (AMD EPYC).", "LDA relaxation (36 atoms, 3×3×3 k-mesh, 8 steps): 8 s on 16 vCPUs (AMD EPYC).", "LDA single point with band energies (36 atoms, 3×3×3 k-mesh, bands at 48 k-points): 19 s on 16 vCPUs (AMD EPYC).", "LDA single point with band energies (36 atoms, 3×3×3 k-mesh, bands at 3 k-points): 5 s on 4 vCPUs (AMD EPYC).", "Together these used 9.7 vCPU-minutes."]}}